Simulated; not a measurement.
{"formula": "CuNi2IrO6", "space_group": "R3", "property": "relaxed structure and formation energy", "method": {"name": "r²SCAN+U (U = 2.4 eV on Ni)", "program": "dft", "known_error": "On oxides and halides with a U in our tests, it missed measured formation enthalpies by 0.03 eV per atom and volumes by 1% on average. Its competing phases and elements may have used any of our builds. Put on one zero, their energies agreed within 0.13 meV per atom in nine of ten, but about one magnetic run in fifty ended in another state."}, "notes": ["A learned potential took the relaxation's first steps, and DFT finished it. No distortion of lower symmetry was looked for, except any that an order of spins or orbitals brings, so the crystal may be unstable against one.", "The values with spin–orbit coupling rest on a further run, with no atom moved and the spins started along c. All the others leave it out.", "The hull is built from a list of measured and predicted phases of these elements, in the same method. Most of those were relaxed by a learned potential and then loosely by DFT, which in a few left the potential's cell as it was.", "The energies of the metals with a U, and of O₂, F₂ and Cl₂, each have a shift that is fitted to measured formation enthalpies.", "The states at the Fermi level are averaged over about 0.1 eV.", "A label such as Ni1 counts that element's sites, in the structure's order.", "The formation energy is relative to fcc Cu, Ni's fitted energy, fcc Ir and O₂'s fitted energy.", "Our list of phases has no other structure of this formula, so none was compared.", "r²SCAN binds monovalent Cu in oxides too weakly against divalent Cu and the metal, by about 0.1 eV for each Cu atom in our test against measurement. So it makes Cu₂O unstable against CuO and Cu, though the real one is stable.", "The magnetic orders were compared without spin–orbit coupling, which is strong on Ir, and can change which is lowest.", "r²SCAN+U can choose the wrong magnetic order, or give one to a crystal that really has none."], "caution": "Some of these results are doubtful; see the notes after them.", "structure": {"cell": {"a": 5.045, "c": 13.632}, "sites": [["Cu", "3a", 0, 0, 0], ["Ni", "3a", 0, 0, 0.2015], ["Ni", "3a", 0, 0, 0.7081], ["Ir", "3a", 0, 0, 0.5083], ["O", "9b", 0.0018, 0.6996, 0.602], ["O", "9b", 0.0142, 0.3614, 0.7715]], "relaxed_in": "r²SCAN+U (U = 2.4 eV on Ni)", "before_relaxation": {"source": "a calculated one from the Alexandria database", "space_group": "R3", "cell": {"a": 5.115, "c": 13.719}, "sites": [["Cu", "3a", 0, 0, 0], ["Ni", "3a", 0, 0, 0.2057], ["Ni", "3a", 0, 0, 0.7114], ["Ir", "3a", 0, 0, 0.5103], ["O", "9b", 0.0006, 0.7029, 0.6048], ["O", "9b", 0.0132, 0.3637, 0.775]]}}, "values": {"formation_energy_eV_per_atom": -0.96, "energy_above_hull_meV_per_atom": 64, "band_gap_eV": 0.0, "states_at_fermi_level_per_eV_per_atom": 0.17, "unenhanced_sommerfeld_coefficient_mJ_per_K2_per_mol_of_atoms": 0.41, "density_g_per_cm3": 7.78, "volume_Å3_per_atom": 10.02, "magnetic_order": "ferrimagnetic", "kind_of_order_is_decided_in_this_method": true, "net_moment_μB_per_formula_unit": 0.0, "formation_energy_with_spin_orbit_eV_per_atom": -0.969, "band_gap_with_spin_orbit_eV": 0.0, "states_at_fermi_level_with_spin_orbit_per_eV_per_atom": 0.22, "dimensions_of_bonding": 3, "is_polar": true, "nearest_neighbours_Å": {"Ir–O": 1.94, "Cu–O": 1.97, "Ni–O": 1.99}, "neighbours": {"Cu": "6 O (3 at 1.97 and 3 at 2.13 Å) [CuO₆ octahedron, angles 80 to 102°]", "Ni1": "6 O (3 at 2.00 and 3 at 2.05 Å) [NiO₆ octahedron, angles 83 to 101°]", "Ni2": "6 O (3 at 1.99 and 3 at 2.10 Å) [NiO₆ octahedron, angles 78 to 102°]", "Ir": "6 O (3 at 1.94 and 3 at 1.99 Å) [IrO₆ octahedron, angles 83 to 98°]", "O1": "1 Cu at 1.97 Å, 1 Ir at 1.99 Å and 2 Ni at 2.00 and 2.10 Å", "O2": "1 Ir at 1.94 Å, 2 Ni at 1.99 and 2.05 Å and 1 Cu at 2.13 Å"}, "shortest_distances_of_other_pairs_Å": {"Ni–Ir": 2.72, "Cu–Ni": 2.75, "Cu–Ir": 3.63, "Ni–Ni": 3.64}, "lowest_mixture_of_other_formulas": [{"formula": "NiIr2O6", "space_group": "P4_2/mnm", "share_of_atoms": 0.45, "formation_energy_eV_per_atom": -1.053, "structure_is_by_analogy": true}, {"formula": "Ni7O8", "space_group": "Fm-3m", "share_of_atoms": 0.321, "formation_energy_eV_per_atom": -1.166, "structure_is_from": "our own calculations"}, {"formula": "Cu3O4", "space_group": "P2_1/c", "share_of_atoms": 0.2, "formation_energy_eV_per_atom": -0.753, "structure_is_by_analogy": true}, {"formula": "CuO", "space_group": "C2/c", "share_of_atoms": 0.029, "formation_energy_eV_per_atom": -0.845, "structure_is_from": "the Materials Project"}], "energy_above_that_mixture_meV_per_atom": 64}, "notes_on_the_results": {"notes": ["Through its 6 O, Cu shares a face with 1 Ni, edges with 3 Ni, and corners with 3 Ni and 6 Ir. Through its 6 O, Ni1 shares a face with 1 Cu, edges with 3 Ir, and corners with 3 Cu and 6 Ni (Ni–O–Ni 128 to 133°). Through its 6 O, Ni2 shares a face with 1 Ir, edges with 3 Cu, and corners with 6 Ni (Ni–O–Ni 128 to 133°) and 3 Ir. Through its 6 O, Ir shares a face with 1 Ni, edges with 3 Ni, and corners with 6 Cu and 3 Ni.", "Occupations of the d shells' natural orbitals, out of 1 for each spin, with U = 2.4 eV on Ni: Ni1, majority 0.99 × 3, 0.96 × 2 and minority 1.00 × 3, 0.17 × 2; Ni2, majority 0.99 × 3, 0.96 × 2 and minority 1.00, 0.99 × 2, 0.17 × 2.", "The electrons with a U may settle in several states, and this is the lowest that a search found in this cell.", "It has no gap, as the valence and conduction bands overlap, by at least 0.34 eV.", "With spin–orbit coupling it has no gap, as the valence and conduction bands, of both spins together, overlap by at least 0.31 eV. Without it there is none, as they overlap by at least 0.34 eV. The two overlaps come from different k-points, so a change in them needn't all be the coupling's.", "The crystal comes out as a metal with its U, which suits insulators: a U favours moments, and an order of charges or orbitals that would open a gap can be missed."]}, "run_times": {"relaxation_and_ground_state": ["The learned potential PET-OMat, first guess at the structure, which DFT may not use (10 atoms): 13 s on 4 vCPUs (AMD EPYC).", "r²SCAN+U single point, 3 runs (10 atoms, spin-polarised): from 32 s (98 k-points) to 50 s (6×6×6 k-mesh, light settings) on 4 vCPUs (AMD EPYC), summing to 2.1 min.", "r²SCAN+U single point, 3 runs (20 atoms, 108 k-points, spin-polarised, light settings): 15 s to 2.0 min each on 16 vCPUs (AMD EPYC), summing to 2.5 min.", "r²SCAN+U search for the lowest filling of the orbitals, 2 runs (10 atoms, 3×3×3 k-mesh, spin-polarised, light settings): 11 to 24 s each on 4 vCPUs (AMD EPYC).", "r²SCAN+U single point, 10 runs (10 atoms): from 7 s (4×4×4 k-mesh, spin-polarised, light settings) to 20 s (6×6×6 k-mesh, spin-polarised, light settings) on 4 vCPUs (AMD EPYC), summing to 2.6 min.", "r²SCAN+U single point, 23 runs (spin-polarised): from 7 s (20 atoms, 108 k-points, light settings) to 73 s (20 atoms, 500 k-points) on 16 vCPUs (AMD EPYC), summing to 7.7 min.", "r²SCAN+U relaxation, 3 runs (spin-polarised, 6 steps): from 27 s (10 atoms, 432 k-points) to 87 s (20 atoms, 200 k-points) on 16 vCPUs (AMD EPYC), summing to 2.4 min.", "r²SCAN+U single point with band energies, 6 runs (10 atoms, 10×10×10 k-mesh, spin-polarised): from 19 s (bands at 45 k-points) to 47 s (bands at 672 k-points) on 16 vCPUs (AMD EPYC), summing to 3.4 min.", "r²SCAN+U single point with density of states (10 atoms, 6×6×6 k-mesh, 12×12×12 k-mesh for the density of states, spin-polarised): 20 s on 16 vCPUs (AMD EPYC).", "r²SCAN+U+SOC single point with density of states (10 atoms, 6×6×6 k-mesh, 12×12×12 k-mesh for the density of states): 65 s on 16 vCPUs (AMD EPYC).", "r²SCAN+U+SOC single point with band energies (10 atoms, 6×6×6 k-mesh, bands at 19 k-points): 20 s on 16 vCPUs (AMD EPYC).", "Together these used 5.1 vCPU-hours."]}}